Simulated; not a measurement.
{"formula": "AgCuGaF6", "space_group": "C2/c", "property": "electronic permittivity and Born charges", "method": {"name": "HSE06 perturbation theory, with the ions held, on the structure from r²SCAN, in its magnetic order", "program": "dft", "known_error": "In our tests of HSE06 on 15 magnetic insulators, beside four in which it gave no value or didn't finish, the electronic permittivity was typically 6% from the measured one, and no crystal's mean error was much over 10%, except in two compounds of Eu, whose values were 20 and 51% too high."}, "notes": ["The indices and the reflectance, at normal incidence, hold well below the gap and above the vibrations, and the polarisability is by Clausius and Mossotti's relation. A single permittivity is a mean over directions, and the single index and the reflectance follow from the mean electronic permittivity. The principal indices are listed lowest first, and the birefringence is their spread.", "Tensors have x along a and y in the plane of a and b, and a Born tensor is that of the atom at its site's listed position, with a row for each direction of the field. An element's sites are numbered in the structure's order.", "The structure's stability wasn't tested in HSE06.", "The remaining notes are on the crystal's structure and ground state.", "r²SCAN can choose the wrong magnetic order, or give one to a crystal that really has none."], "caution": "Some of these results are doubtful; see the notes after them.", "structure": {"cell": {"a": 5.409, "b": 8.794, "c": 10.287, "beta": 91.47}, "sites": [["Ag", "4a", 0, 0, 0], ["Cu", "4e", 0, 0.3309, 0.25], ["Ga", "4e", 0, 0.6686, 0.25], ["F", "8f", 0.1244, 0.4998, 0.8519], ["F", "8f", 0.151, 0.193, 0.8623], ["F", "8f", 0.1947, 0.1785, 0.3428]], "relaxed_in": "r²SCAN", "starting_structure": "a calculated one from the Alexandria database"}, "values": {"electronic_permittivity": 2.28, "refractive_index": 1.51, "principal_refractive_indices": [1.481, 1.516, 1.536], "birefringence": 0.055, "reflectance_below_the_gap": 0.041, "electronic_polarisability_Å3_per_formula_unit": 8.75, "electronic_permittivity_tensor": [[2.28, 0, 0.04], [0, 2.36, 0], [0.04, 0, 2.21]], "born_charges_e": [{"site": "Ag", "mean": 1.38, "tensor": [[1.26, 0.03, -0.02], [0.03, 1.34, -0.06], [-0.03, -0.1, 1.53]]}, {"site": "Cu", "mean": 2.09, "tensor": [[2.2, 0, 0.11], [0, 2.4, 0], [0.09, 0, 1.67]]}, {"site": "Ga", "mean": 3.02, "tensor": [[3.24, 0, -0.08], [0, 3.24, 0], [0.04, 0, 2.59]]}, {"site": "F1", "mean": -1.06, "tensor": [[-0.91, -0.04, -0.27], [0, -1.35, 0], [-0.3, 0.04, -0.93]]}, {"site": "F2", "mean": -1.09, "tensor": [[-1.1, 0.08, 0.1], [0.1, -1.12, 0.34], [0.07, 0.35, -1.05]]}, {"site": "F3", "mean": -1.09, "tensor": [[-1.34, 0.2, 0.17], [0.18, -1.02, 0.28], [0.18, 0.26, -0.91]]}]}, "ground_state": {"method": "r²SCAN", "program": "dft", "energy_above_hull_meV_per_atom": 34, "magnetic_order": "antiferromagnetic", "kind_of_order_is_decided_in_this_method": false}, "notes_on_the_results": {"notes": ["Where the gap without exact exchange is narrow or closed, as it is here, HSE06's electronic permittivity can be far off.", "The remaining notes are on the crystal's structure and ground state.", "The crystal's relaxation began in space group P-31c with 18 atoms in the primitive cell, and didn't keep that symmetry.", "The magnetic order is undecided, since the lowest states are too close to rank with confidence.", "The gap depends on the order: in r²SCAN and on the same k-points, another state, with a net moment of 1.0 μB per formula unit, has a gap that is 0.08 eV narrower.", "Against the structure on which the magnetic orders were first compared, the lowest one's relaxation strains the crystal by up to 4.0% and shifts atoms by up to 0.14 Å.", "Without a U, the gap in r²SCAN of a compound with moments on an open d shell can be several times too narrow."]}, "run_times": {"this_property": ["HSE06 single point (18 atoms, 32 k-points, spin-polarised): 67 s on 16 vCPUs (AMD EPYC).", "HSE06 DFPT permittivity and Born charges with their ground state (18 atoms, 32 k-points, further k-points of its own for the field's response, spin-polarised): 6.0 min on 32 vCPUs (AMD EPYC).", "Together these used 3.5 vCPU-hours."]}}